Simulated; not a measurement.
{"formula": "TiMo5", "space_group": "Cmmm", "property": "orbital make-up of the electronic states", "method": {"name": "r²SCAN, with Löwdin's projections of the states", "program": "our DFT code", "known_error": "In our tests on 61 crystals, our DFT code and VASP agreed within 0.05 eV on a centre and 1 point on a share nine times in ten, but another choice of orbitals often changes a share by 10 to 60% of itself, and typically moves a centre by 0.1 eV, or by 0.3 for an early metal's d and 0.7 for a metal's p."}, "notes": ["Our DFT code projects the states on free atoms' orbitals, made orthogonal by Löwdin's method, and our own script averages over energy, so counts and shares are approximate.", "A shell's centre is the mean energy of the middle 80% of its filled states, over all its element's atoms, and its marks are the means around their 10% and 90% points. Its count includes its share of the bonds, so a formally empty shell has one too.", "Energies are from the Fermi level, and states are counted down to −17 eV. A shell may have gaps between its marks, so its centre is a mean and needn't be a level. Weight in a distant band can pull a mark far out, and the centre too.", "Densities of states are of both spins, and are converged to about 5%, except beside narrow peaks and in dips. Those at the Fermi level are averaged over about 0.1 eV, so beside a steep edge they take in its tail.", "The rest of the states lies in shells that aren't named, such as most elements' outer s, or in no orbital, as between the atoms. Most metals' empty p shells aren't projected on, so their neighbours' counts and shares take in part of that weight."], "caution": "The crystal's structure or ground state is in some doubt; see the notes after the results.", "structure": {"cell": {"a": 4.458, "b": 13.348, "c": 3.146}, "sites": [["Ti", "2a", 0, 0, 0], ["Mo", "2c", 0.5, 0, 0.5], ["Mo", "4i", 0, 0.3344, 0], ["Mo", "4j", 0, 0.1689, 0.5]], "relaxed_in": "r²SCAN", "starting_structure": "a calculated one from the Alexandria database"}, "values": {"filled_shells": {"Ti 3d": {"electrons_per_atom": 2.8, "centre_eV": -1.6, "lower_mark_eV": -3.6, "upper_mark_eV": -0.4}, "Mo 4d": {"electrons_per_atom": 5.2, "centre_eV": -2.51, "lower_mark_eV": -4.3, "upper_mark_eV": -0.8}}, "states_at_the_fermi_level_per_eV_per_atom": 0.55, "mean_states_per_eV_per_atom_in_ranges_from_the_fermi_level": {"−1.5 to 0 eV": 1.05, "−0.3 to 0 eV": 0.63, "0 to 0.3 eV": 0.53, "0 to 1.5 eV": 0.67}, "shares_at_the_fermi_level_percent": {"Mo 4d": 67, "Ti 3d": 15, "the rest": 18}, "states_at_the_fermi_level_per_eV_per_atom_of_its_element": {"Ti 3d": 0.5, "Mo 4d": 0.44}}, "ground_state": {"method": "r²SCAN", "program": "our DFT code", "energy_above_hull_meV_per_atom": 28, "magnetic_order": "none"}, "notes_on_the_results": {"notes": ["Within 1.5 eV of the Fermi level the density of states, per eV and atom and averaged over about 0.1 eV, is highest (1.42) at −1.40 eV. Within 1.5 eV of the Fermi level it is lowest (0.48) at +0.75 eV.", "The remaining notes are on the crystal's structure and ground state.", "Another structure of this formula, one from OQMD in space group C2/m, lies 25 meV per atom below the crystal."]}, "run_times": {"this_property": ["Our DFT code, r²SCAN single point with density of states (6 atoms, 891 k-points, 5,376-point k-mesh for the density of states): 46 s on 16 vCPUs (Intel Xeon)."]}}